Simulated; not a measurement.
{"material": "amorphous Mo₇₇Cu₂₃", "nominal_atomic_percent": {"Cu": 23.0, "Mo": 77.0}, "how_its_cells_were_made": "The learned potential PET-MAD-S 1.6 cooled 6 melts of about 100 atoms (starting temperature 1800 to 2100 K) at 14 to 51 K/ps, with its pressure corrected to DFT's, to 45% of their starting temperature, and then to 300 K in a few ps. VASP, in r²SCAN at one k-point, without spin, then relaxed each glass's atoms and volume at 0 K. So fast a quench leaves more disorder than a real glass has, and the composition may really crystallise or unmix.", "cell": "Number 2 of 6. One cell's values scatter about the glass's.", "atoms_in_the_cell": {"Cu": 24, "Mo": 79}, "structure": {"method": "A learned potential's quench, relaxed in r²SCAN by VASP.", "cubic_cell_side_angstrom": 11.578, "positions_angstrom": {"Cu": [[9.05, 9.27, 8.01], [0.18, 11.44, 1.21], [7.86, 4.53, 8.7], [7.34, 8.48, 6.67], [8.09, 10.46, 5.55], [4.4, 10.53, 2.45], [10.26, 1.56, 0.29], [0.38, 2.4, 1.74], [10.03, 3.14, 8.46], [1.08, 1.38, 11.11], [10.9, 1.21, 9.47], [3.86, 3.7, 9.99], [2.3, 3.4, 0.4], [11.2, 10.54, 8.35], [3.39, 1.39, 10.54], [8.22, 9.95, 10.12], [5.46, 4.08, 8.11], [4.76, 4.66, 3.89], [10.35, 10.88, 10.8], [4.57, 5.61, 6.13], [2.49, 0.98, 1.58], [1.1, 10.62, 10.28], [8.3, 0.74, 10.51], [10.35, 10.19, 6.19]], "Mo": [[8.17, 9.32, 3.07], [6.41, 6.39, 7.59], [10.62, 7.3, 2.76], [1.19, 11.07, 5.71], [9.17, 0.13, 1.97], [4.11, 7.11, 4.15], [9.94, 6.35, 0.34], [8.92, 5.98, 6.77], [10.77, 10.07, 3.3], [3.32, 10.54, 0.08], [10.98, 8.34, 9.94], [2.68, 2.98, 3.22], [4.42, 1.6, 8.18], [2.94, 4.44, 7.69], [3.84, 11.26, 6.58], [8.91, 3.22, 10.67], [2.26, 4.77, 4.9], [5.73, 5.85, 10.14], [8.39, 7.13, 9.39], [0.74, 0.95, 3.73], [1.8, 9.12, 7.68], [2.93, 5.34, 2.13], [7.55, 5.03, 0.08], [6.23, 8.69, 9.15], [5.47, 2.27, 3.36], [11.02, 7.51, 7.49], [6.65, 10.6, 0.71], [7.02, 4.39, 2.83], [6.83, 4.15, 5.72], [1.8, 0.55, 8.35], [6.64, 1.09, 5.71], [0.53, 8.85, 0.85], [3.07, 9.32, 4.78], [5.81, 8.51, 2.57], [2.16, 8.33, 10.4], [0.18, 4.46, 7.02], [9.25, 7.99, 5.04], [6.73, 6.86, 4.71], [7.28, 7.93, 0.16], [11.29, 3.15, 4.41], [9.45, 9.03, 0.76], [3.79, 10.3, 9.08], [3.88, 7.12, 8.76], [4.94, 3.79, 0.99], [11.4, 3.89, 11.15], [1.84, 10.28, 2.8], [8.91, 0.35, 7.75], [1.38, 3.08, 9.03], [4.76, 8.45, 11.26], [0.41, 8.65, 5.12], [0.32, 4.84, 2.47], [3.68, 0.62, 4.22], [2.16, 6.9, 6.37], [8.16, 6.72, 2.42], [5.07, 1.04, 0.98], [6.78, 0.0, 3.25], [1.57, 7.23, 3.37], [8.34, 2.41, 3.74], [3.29, 5.91, 11.1], [9.73, 0.56, 4.64], [5.8, 0.07, 10.1], [5.7, 9.81, 4.91], [6.37, 10.85, 7.55], [3.12, 8.13, 1.61], [9.61, 3.98, 1.75], [11.23, 1.42, 6.8], [11.38, 6.02, 5.12], [4.46, 2.87, 5.9], [7.46, 2.1, 1.17], [5.4, 6.19, 1.54], [7.17, 2.07, 8.04], [1.24, 6.25, 8.97], [9.19, 5.08, 4.25], [10.41, 5.48, 9.48], [0.88, 6.32, 0.27], [2.03, 2.19, 6.18], [6.26, 2.84, 10.42], [9.06, 2.94, 6.21], [4.7, 8.41, 6.78]]}}, "density": {"method": "The volume that VASP's r²SCAN gave after the learned potential's quench.", "known_error": "Against 31 measured amorphous metals it was 3% high on average, and its root-mean-square error in a change was 9%.", "g_per_cm3": 9.74}, "resistivity": {"method": "Calculated by the Kubo–Greenwood formula, in r²SCAN without spin, by our plane-wave PAW DFT code, at 500 eV on a shifted 3×3×3 mesh. The formula's delta function is broadened to a half-width of 0.1 eV at 1/e of its height. The conductivity is averaged over the axes. The structure is VASP's relaxed one, with no thermal motion, so the temperature enters only by the Fermi function. Spin–orbit coupling, localisation beyond the cell, and a real sample's impurities, voids and surfaces are left out.", "known_error": "It narrowly missed our bar on 93 measured amorphous metals with under 40% of Mn, Fe and Co. It was about 10% low on average, and the root-mean-square error of the logarithm was 26% (32% among films), against 53% for one constant. By a split made afterwards, the 71 that are based on transition metals give 21% against 28%, with 83% of clearly different pairs in the right order, where our bar is 85%. All ten that measure over 300 µΩ cm came out at 0.4 to 0.7 of that. Only one of the 93 held nitrogen, and none was a boride or phosphide of an early transition metal.", "cautions": ["Some of these results are doubtful; see the notes after them."], "at_300_k_microohm_cm": 123.0, "at_other_broadenings_microohm_cm": {"0.05 eV": 135.0, "0.2 eV": 117.0, "0.4 eV": 112.0}, "notes_on_the_results": {"cautions": ["In this cell, Bragg reflections are stronger than in most of our glasses, and such partial order can lower the resistivity.", "In this cell, the program found no broadening at which the conductivity is level at 300 K.", "Among the checked alloys that were calculated at 100 to 200 µΩ cm, one constant did as well as this method (22%), so a small difference from another such alloy may not be real."]}}, "density_of_states": {"method": "Our sums over the same levels, in r²SCAN without spin, by our plane-wave PAW DFT code, each broadened by exp(−x²/s²) with s = 0.15 eV, and counting both spins.", "known_error": "It wasn't checked against measurements. A measured Sommerfeld coefficient is larger than the bare one, by the electrons' coupling to vibrations and spins.", "at_the_fermi_level_per_ev_and_atom": 0.73}, "run_times": ["r²SCAN ground state and Kubo–Greenwood sums in our DFT code (103 atoms): 368 s on 16 vCPUs (AMD EPYC)."]}